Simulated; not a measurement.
{"formula": "RbGd2CuSe4", "space_group": "Cmcm", "property": "phonon spectrum", "method": {"name": "harmonic phonons by finite displacements in r²SCAN+rVV10", "program": "The DFT code for the forces and phonopy 4.13 for the interpolation, with our own scripts for the force constants and sums", "known_error": "In our tests of r²SCAN on magnetic insulators, mostly with a U, the highest optical frequency at Γ, without any longitudinal shift, was typically 1% from the measured one and at worst 35% (17 crystals), and the entropy, which lacks the spins' part, up to 22% too low (4)."}, "notes": ["The force constants are from frozen waves at 6 distinct wavevectors, on a superlattice that is at least 8 Å across.", "The LO–TO splitting is from Born charges and ε∞ found by perturbation theory with PBEsol, on the crystal as relaxed in PBEsol, so the longitudinal modes and the highest frequency are less sure than the rest.", "The optical frequencies at Γ are without the shift of the longitudinal modes.", "On a superlattice under 10 Å across the displacements may be off by 5% or more, since it has few of the long waves on which they rest.", "The sums over the modes are given whether or not the crystal survives to each temperature, and leave out anharmonicity, thermal expansion and the spins' part.", "An instability between the calculated wavevectors could be missed, as could a weak one to a uniform strain.", "The Debye temperature is that of a Debye spectrum with the same mean frequency, and can lie far from the usual one, which rests on the sound waves.", "The dispersion's lines are in the reciprocal axes of the conventional cell, and run from Γ up to the wave that doubles the primitive cell. A point with * is interpolated, which is least sure for the lowest branches, and can make a real mode imaginary. At ζ = 0 the longitudinal modes have their shift for that direction. On a superlattice under 10 Å across, a low mode with * can be off by half or more, as one was in our test of HfVGe.", "Wavevectors q are in the reciprocal axes of the conventional cell. After ≡ comes the shortest equivalent one.", "The remaining notes are on the crystal's structure and ground state.", "r²SCAN+rVV10 can choose the wrong magnetic order, or give one to a crystal that really has none."], "caution": "The crystal's structure or ground state is in some doubt; see the notes after the results.", "structure": {"cell": {"a": 4.139, "b": 14.245, "c": 14.341}, "sites": [["Rb", "4c", 0, 0.1089, 0.25], ["Gd", "8f", 0, 0.3655, 0.0627], ["Cu", "4c", 0, 0.8372, 0.25], ["Se", "4a", 0, 0, 0], ["Se", "4c", 0, 0.4293, 0.25], ["Se", "8f", 0, 0.2633, 0.6117]], "relaxed_in": "r²SCAN+rVV10", "starting_structure": "a measured one from the Crystallography Open Database"}, "values": {"has_imaginary_modes": false, "highest_frequency_cm-1": 213, "optical_frequencies_at_gamma_cm-1": [29, 39, 49, 61, 63, 65, 68, 68, 69, 73, 74, 77, 81, 92, 93, 98, 99, 100, 108, 108, 108, 117, 121, 127, 127, 138, 141, 143, 145, 152, 156, 157, 166, 167, 170, 170, 173, 179, 179, 179, 192, 193, 197, 200, 209], "highest_longitudinal_frequency_at_gamma_cm-1": 212, "frequencies_at_zone_boundary_cm-1": {"q = (0, 0, 1/2)": [20, 20, 24, 24, 43, 43, 58, 58, 63, 63, 69, 69, 76, 76, 83, 83, 92, 92, 93, 93, 104, 104, 115, 115, 117, 117, 127, 127, 139, 139, 144, 144, 156, 156, 159, 159, 171, 171, 176, 176, 179, 179, 192, 192, 199, 199, 211, 211], "q = (1, 0, 0) ≡ (0, 1, 0)": [32, 43, 50, 51, 51, 53, 56, 57, 58, 59, 60, 60, 64, 73, 77, 84, 89, 91, 91, 98, 102, 102, 110, 111, 114, 121, 127, 128, 139, 140, 143, 144, 157, 158, 163, 164, 168, 172, 174, 179, 180, 182, 192, 192, 193, 194, 209, 213], "q = (1, 0, 1/2) ≡ (0, 1, 1/2)": [35, 35, 50, 50, 51, 51, 56, 56, 60, 60, 64, 64, 70, 70, 82, 82, 90, 90, 93, 93, 97, 97, 108, 108, 122, 122, 127, 127, 140, 140, 143, 143, 160, 160, 160, 160, 174, 174, 175, 175, 180, 180, 192, 192, 196, 196, 209, 209], "q = (1/2, 1/2, 0)": [61, 61, 62, 63, 65, 65, 67, 70, 75, 76, 77, 78, 80, 81, 93, 93, 96, 99, 100, 103, 104, 106, 110, 112, 116, 129, 141, 143, 146, 146, 150, 152, 155, 159, 161, 161, 165, 166, 177, 177, 178, 179, 183, 184, 192, 193, 193, 195], "q = (1/2, 1/2, 1/2)": [62, 62, 62, 62, 66, 66, 67, 67, 75, 75, 80, 80, 85, 85, 89, 89, 95, 95, 98, 98, 106, 106, 113, 113, 123, 123, 143, 143, 146, 146, 152, 152, 157, 157, 161, 161, 164, 164, 177, 177, 178, 178, 187, 187, 191, 191, 193, 193]}, "dispersion_cm-1": {"(ζ, 0, 0)": {"ζ = 0": [0, 0, 0, 29, 39, 49, 61, 64, 65, 68, 68, 69, 73, 74, 77, 81, 92, 93, 98, 99, 100, 108, 108, 108, 117, 121, 127, 135, 138, 143, 145, 152, 156, 157, 166, 167, 170, 170, 173, 174, 179, 179, 191, 192, 193, 197, 200, 209], "ζ = 1/2*": [62, 62, 63, 64, 65, 67, 68, 68, 74, 74, 76, 78, 80, 81, 92, 92, 95, 96, 103, 104, 105, 106, 108, 113, 123, 124, 141, 143, 147, 147, 148, 153, 154, 158, 161, 162, 162, 169, 177, 178, 178, 178, 183, 184, 192, 192, 193, 196], "ζ = 1": [32, 43, 50, 51, 51, 53, 56, 57, 58, 59, 60, 60, 64, 73, 77, 84, 89, 91, 91, 98, 102, 102, 110, 111, 114, 121, 127, 128, 139, 140, 143, 144, 157, 158, 163, 164, 168, 172, 174, 179, 180, 182, 192, 192, 193, 194, 209, 213]}, "(0, ζ, 0)": {"ζ = 0": [0, 0, 0, 29, 39, 49, 61, 63, 65, 68, 68, 69, 73, 74, 77, 81, 92, 93, 98, 99, 100, 108, 108, 108, 121, 123, 127, 127, 138, 141, 143, 145, 152, 156, 165, 166, 170, 170, 173, 179, 179, 179, 192, 193, 195, 197, 200, 212], "ζ = 1/2*": [21, 29, 39, 39, 45, 51, 51, 59, 61, 65, 65, 67, 67, 77, 78, 88, 91, 91, 92, 99, 102, 105, 110, 111, 114, 124, 127, 127, 139, 141, 143, 144, 155, 157, 164, 165, 169, 170, 172, 179, 180, 185, 192, 192, 193, 195, 205, 212], "ζ = 1": [32, 43, 50, 51, 51, 53, 56, 57, 58, 59, 60, 60, 64, 73, 77, 84, 89, 91, 91, 98, 102, 102, 110, 111, 114, 121, 127, 128, 139, 140, 143, 144, 157, 158, 163, 164, 168, 172, 174, 179, 180, 182, 192, 192, 193, 194, 209, 213]}, "(0, 0, ζ)": {"ζ = 0": [0, 0, 0, 30, 39, 49, 61, 63, 65, 68, 68, 69, 73, 77, 77, 81, 92, 93, 98, 99, 100, 108, 108, 111, 117, 121, 127, 127, 138, 141, 143, 145, 154, 156, 157, 167, 170, 170, 173, 179, 179, 179, 192, 193, 197, 200, 203, 209], "ζ = 1/4*": [11, 12, 21, 28, 34, 53, 59, 62, 62, 65, 69, 69, 73, 78, 80, 83, 92, 93, 93, 97, 104, 105, 110, 114, 117, 119, 127, 127, 139, 140, 144, 145, 155, 157, 157, 164, 170, 171, 174, 178, 179, 179, 192, 193, 197, 200, 206, 211], "ζ = 1/2": [20, 20, 24, 24, 43, 43, 58, 58, 63, 63, 69, 69, 76, 76, 83, 83, 92, 92, 93, 93, 104, 104, 115, 115, 117, 117, 127, 127, 139, 139, 144, 144, 156, 156, 159, 159, 171, 171, 176, 176, 179, 179, 192, 192, 199, 199, 211, 211]}}, "density_of_states": {"bin_width_cm-1": 20, "percent_of_modes": [0, 2, 7, 18, 13, 13, 4, 15, 12, 14, 2]}, "mean_frequency_cm-1": 121, "mean_frequency_by_element_cm-1": {"Rb": 87, "Gd": 103, "Cu": 117, "Se": 140}, "debye_temperature_of_the_mean_frequency_K": 232, "widest_gap_cm-1": 0, "zero_point_energy_meV_per_atom": 22.5, "vibrational_free_energy_meV_per_atom": {"50 K": 22, "100 K": 16, "200 K": -10, "298 K": -47, "600 K": -206, "1000 K": -475}, "vibrational_entropy_J_per_K_mol_atoms": {"50 K": 6.1, "100 K": 16.7, "200 K": 31.6, "298 K": 41.1, "600 K": 58.2, "1000 K": 70.9}, "isochoric_heat_capacity_J_per_K_mol_atoms": {"50 K": 11.0, "100 K": 19.2, "200 K": 23.2, "298 K": 24.1, "600 K": 24.7, "1000 K": 24.9}, "isochoric_specific_heat_at_298_K_J_per_g_K": 0.248, "mean_on_site_force_constant_N_per_m": {"Rb": 42, "Gd": 115, "Cu": 59, "Se": 102}, "rms_displacement_along_one_axis_at_298_K_Å": {"Rb": 0.124, "Gd": 0.091, "Cu": 0.119, "Se": 0.098}, "rms_displacement_along_one_axis_at_0_K_Å": {"Rb": 0.05, "Gd": 0.036, "Cu": 0.052, "Se": 0.043}, "rms_displacement_by_axis_at_298_K_Å": {"Rb": {"a": 0.11, "b": 0.112, "c": 0.148}, "Gd": {"a": 0.085, "b": 0.095, "c": 0.094}, "Cu": {"a": 0.124, "b": 0.121, "c": 0.112}, "Se": {"a": 0.09, "b": 0.099, "c": 0.104}}}, "ground_state": {"method": "r²SCAN+rVV10", "program": "dft", "energy_above_hull_meV_per_atom": 0, "magnetic_order": "antiferromagnetic"}, "notes_on_the_results": {"notes": ["The zone's boundary is listed only where a wave doubles the cell. The softest mode there has 43% of its kinetic energy on Gd and 41% on Se, and moves the atoms mostly along b.", "The spectrum has no gap wider than 6 cm⁻¹.", "The forces are those of its calculated antiferromagnetic order at 0 K.", "The remaining notes are on the crystal's structure and ground state.", "At its size, the gap in r²SCAN+rVV10 is typically 20 to 40% too narrow, by our tests, and can be under half the real one."]}, "run_times": {"this_property": ["r²SCAN+rVV10 single point, 71 runs (spin-polarised): from 36 s (16 atoms, 64 k-points) to 2.1 min (32 atoms, 32 k-points) on 16 vCPUs (AMD EPYC), summing to 1.7 h.", "PBEsol single point, 2 runs (16 atoms, spin-polarised): 28 s (24 k-points) and 61 s (96 k-points) on 4 vCPUs (AMD EPYC).", "PBEsol relaxation (16 atoms, 48 k-points, spin-polarised, 5 steps): 27 s on 16 vCPUs (AMD EPYC).", "PBEsol single point with band energies, 2 runs (16 atoms, 96 k-points, spin-polarised): 22 s (bands at 8 k-points) and 66 s (bands at 84 k-points) on 16 vCPUs (AMD EPYC).", "PBEsol DFPT permittivity and Born charges with their ground state (16 atoms, 80 k-points, further k-points of its own for the field's response, spin-polarised): 3.2 min on 16 vCPUs (AMD EPYC).", "phonopy, phonon spectrum and thermal properties from given force constants (16 atoms): 3 s on 4 vCPUs (AMD EPYC).", "phonopy, phonon density of states from given force constants (16 atoms): 2 s on 4 vCPUs (AMD EPYC).", "phonopy, phonon dispersion from given force constants (16 atoms): 2 s on 4 vCPUs (AMD EPYC).", "Together these used 28 vCPU-hours."]}}